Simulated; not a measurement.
{"formula": "NiCo2Se4", "space_group": "C2/m", "property": "Bader charges", "method": {"name": "r²SCAN, with Bader's analysis of the density", "program": "our DFT code", "known_error": "In our tests on over 100 crystals, our DFT code's and VASP's mean charges of an element differed by 0.01 e in the median, and by about 0.3 e at most, in perchlorates, where our DFT code's match a calculation with all the electrons."}, "notes": ["Sites are numbered by element in the order of the structure's list, and are given only where an element's atoms differ by 0.05 e or more.", "A Bader charge is not an oxidation state: in a salt it's usually smaller, and in an alloy it also counts how the atoms share the space.", "Our own script averages the atoms' charges, and gives any maximum of the density on a bond between two like atoms of a non-metal or metalloid to those atoms.", "Electrons between the atoms, as in an electride, count as an atom's unless the density has a maximum there.", "The remaining notes are on the crystal's structure and ground state.", "A real form can lie above another if it is made at high pressure or temperature. DFT can also misrank two forms, as r²SCAN puts rutile above anatase, and hcp Co above bcc.", "Without a U, r²SCAN can turn an insulating sulfide or selenide with moments into a metal, as r²SCAN did GaV₄S₈ in our tests, though most such metals had no gap in HSE06 either.", "r²SCAN can give a metal moments that are too large, or that the real one lacks, and can choose the wrong order."], "structure": {"cell": {"a": 12.308, "b": 3.555, "c": 6.126, "beta": 119.36}, "sites": [["Ni", "2a", 0, 0, 0], ["Co", "4i", 0.2584, 0, 0.2726], ["Se", "4i", 0.1308, 0, 0.4615], ["Se", "4i", 0.364, 0, 0.0274]], "relaxed_in": "r²SCAN", "starting_structure": "a calculated one from the Materials Project"}, "values": {"mean_charges_e": {"Ni": 0.58, "Co": 0.57, "Se": -0.43}, "charges_of_unlike_sites_e": {"Se1": -0.37, "Se2": -0.49}, "mean_basin_volumes_Å3": {"Ni": 10.8, "Co": 10.3, "Se": 21.4}}, "ground_state": {"method": "r²SCAN", "program": "our DFT code", "energy_above_hull_meV_per_atom": 53, "magnetic_order": "antiferromagnetic"}, "notes_on_the_results": {"notes": ["The remaining notes are on the crystal's structure and ground state.", "The crystal lies 53 meV per atom above another structure of this formula, one built by analogy with a form of NiCo₂S₄, in space group Fd-3m."]}, "run_times": {"this_property": ["Our DFT code, r²SCAN single point with Bader charges (14 atoms, 384 k-points, spin-polarised): 95 s on 16 vCPUs (AMD EPYC)."]}}